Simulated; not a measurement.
{"formula": "LiTiF5", "space_group": "C2/c", "property": "point defect", "of": {"defect": "F vacancy", "site": ["F", "8f", 0.0299, 0.2632, 0.4564]}, "method": {"name": "DD-RSH-CAM supercell at one k-point, with the atoms held where r²SCAN left them after a search in PBEsol, and corrected for its size", "program": "Our DFT code for the hybrid's energies, with VASP 6.6.1 for the search and the defect's orbitals, our DFT code for the band gap and the permittivities, and pydefect 0.10.1 for the correction", "known_error": "Seven anion vacancies' levels were 0.2 eV from measured ones on average. Those checks against measurement, and any on this hybrid's levels in the notes, took its energies from VASP, and weren't repeated with our DFT code's, which are used here."}, "notes": ["The remaining notes are on the crystal's structure and ground state.", "The gap of a halide in r²SCAN is typically 25 to 35% too narrow, by our tests."], "caution": "Some of these results are doubtful; see the notes after them.", "values": {"host_band_gap_eV": 10.8, "stable_charges": [1, 0], "further_charges_may_be_stable": true, "transition_levels": [{"charges": "+1/0", "above_valence_band_eV": 7.09, "below_conduction_band_eV": 3.71}]}, "structure": {"cell": {"a": 8.129, "b": 6.733, "c": 7.559, "beta": 118.66}, "sites": [["Li", "4e", 0, 0.4414, 0.25], ["Ti", "4a", 0, 0, 0], ["F", "4e", 0, 0.9296, 0.25], ["F", "8f", 0.0299, 0.2632, 0.4564], ["F", "8f", 0.2445, 0.4653, 0.861]], "relaxed_in": "r²SCAN", "starting_structure": "a calculated one from the Alexandria database"}, "ground_state": {"method": "r²SCAN", "program": "our DFT code", "energy_above_hull_meV_per_atom": 12, "magnetic_order": "none"}, "notes_on_the_results": {"notes": ["Charges from +1 to −1 were calculated, in a supercell of 70 atoms whose images lie 10.1 Å apart. There, at one mean-value k-point, away from Γ, VASP relaxed eight defect structures with PBEsol, and then, with r²SCAN, the best at each charge that the defect held. A relaxation stops, often at its first step in the second functional, once it is predicted to gain under 4 meV more in the first or 8 meV in the second, and that gain is counted. One that runs out of steps may have up to 50 meV left. The size correction (after Kumagai and Oba) uses a static permittivity of 5 to 26 by axis. Of three sites it is on the one that is lowest at a charge of +1, by 0.20 and 0.70 eV in PBEsol. Its other charges were started only there, and on another site its levels may differ.", "VASP then ran DD-RSH-CAM on three of the defect's structures and on the perfect cell, with the atoms held. Those are the states that were stable in r²SCAN or might become so, and the hybrid hasn't tested any other charge. The valence-band top is the perfect cell's highest level, moved by r²SCAN's step from its k-point to the true top, and the gap of 10.8 eV is DD-RSH-CAM's by our DFT code. DD-RSH-CAM's share of exact exchange falls from 100% at short range to 44% at long range, which is the inverse of the crystal's electronic permittivity, and is half way between at 0.4 Å. Where a band edge is made of d levels whose shell isn't full, DD-RSH-CAM's gap can be far too wide: by 1 to 3 eV in the monoxides from MnO to NiO (Liu et al., 2020, J. Phys.: Condens. Matter 32, 015502). In our tests it is 0.7 eV too wide in TiO₂, whose shell is empty, and in LiCoO₂, whose cobalt has no moment, it is 6.5 eV where HSE06 gives 4.2. Our DFT code then ran each of VASP's DD-RSH-CAM supercells again, with its own PAW files, starting from VASP's spins, and sought no other spin. The hybrid's energies and forces, the potentials for its size corrections and the perfect cell's levels are all our DFT code's. VASP's runs give only the shapes and heights of the defect's orbitals, which decide whether a state counts, and the atoms' shares of the spin.", "As the Fermi level rises through the gap, the defect's charge goes from +1 to 0. (+1/0) lies 7.09 eV above the valence-band top and 3.71 eV below the conduction-band bottom. No negative state was found to be stable in the gap (but no starting structure put a second electron into the first one's distortion).", "Counting from the valence-band top, the study from r²SCAN's energies, in HSE06's gap of 6.4 eV, has (+1/0) at 3.75 eV. That puts (+1/0) 2.62 eV below HSE06's conduction-band bottom. That study's energy at a charge of 0 isn't plain r²SCAN's, whose self-interaction tends to spread a carrier. The trapped electron's energy is taken from its orbital, as calculated in the same structure without that carrier.", "At a charge of +1, its nearest Ti (at first 1.84 Å away) moves about 0.35 Å outwards, and its nearest Li (at first 1.89 Å away) moves about 0.8 Å outwards. At a charge of 0, with one unpaired electron and 95% of the atoms' spin on one Ti, its nearest Ti (at first 1.84 Å away) moves about 0.25 Å outwards, and its nearest Li (at first 1.89 Å away) moves about 0.9 Å outwards.", "At a charge of 0, DD-RSH-CAM leaves a force of 1.0 eV/Å, net of any in the perfect cell, on an atom, so that state might gain up to some tenths of an eV by relaxing. With self-interaction taken out, the study in r²SCAN traps an electron 2.62 eV from the conduction-band bottom, at a charge of 0. Methods can differ by half an eV or more on such a carrier, even on one structure."]}, "run_times": {"this_property": ["Our DFT code, r²SCAN DFPT permittivity and Born charges with their ground state (14 atoms, 63 k-points, further k-points of its own for the field's response): 8 s on 16 vCPUs (AMD EPYC).", "Our DFT code, RPA@r²SCAN dielectric matrix at one q-point with its ground state (14 atoms, 3 k-points, 757 empty bands, 150 eV screening cutoff): 10 s on 16 vCPUs (Intel Xeon).", "Our DFT code, DD-RSH-CAM single point (14 atoms, 32 k-points): 43 s on 16 vCPUs (AMD EPYC).", "Our DFT code, DD-RSH-CAM's screened stand-in single point with band energies (14 atoms, 32 k-points, bands at 1 k-point): 51 s on 16 vCPUs (Intel Xeon).", "Our DFT code, r²SCAN single point (14 atoms, 63 k-points): 12 s on 4 vCPUs (Intel Xeon).", "Our DFT code, HSE06 single point with band energies (14 atoms, 32 k-points, bands at 1 k-point): 27 s on 16 vCPUs (Intel Xeon).", "Our DFT code, r²SCAN single point with band energies (14 atoms, 128 k-points, bands at 4 k-points): 10 s on 4 vCPUs (Intel Xeon).", "Our DFT code, r²SCAN DFPT Γ-point phonons, permittivity and Born charges with their ground state (14 atoms, 63 k-points, further k-points of its own for the field's response): 40 s on 16 vCPUs (Intel Xeon).", "pydefect, finite-size charge corrections, 13 runs: 2 to 4 s each on 4 vCPUs, summing to 31 s.", "Our DFT code, DD-RSH-CAM single point of a supercell, 4 runs (1 k-point): from 2.8 min (69 atoms) to 12 min (69 atoms, spin-polarised) on 4 vCPUs (Intel Xeon), summing to 27 min.", "Its runs, timed or not, include those on the perfect crystal, and the semilocal search for the defect's structures."]}}